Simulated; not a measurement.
{"formula": "AuRhSnSe3", "space_group": "Cmcm", "property": "electric field gradients and quadrupole couplings", "method": {"name": "r²SCAN", "program": "dft", "known_error": "These runs use's own PAW data, which differ from the ground state's."}, "notes": ["The gradients are for atoms at rest. Vzz is the tensor's principal value of largest size. A coupling is the size of eQVzz/h, for the isotope's tabulated quadrupole moment Q (Stone, IAEA, INDC(NDS)-0833, 2021). A site's number counts its element's sites in the structure's order.", "Spin–orbit coupling is left out, which can move the gradients at and beside Au and Sn. In our tests it moved some heavy elements' by next to nothing, and Bi's in Bi₂Se₃ by over half."], "caution": "Some of these results are doubtful; see the notes after them.", "structure": {"cell": {"a": 3.803, "b": 14.764, "c": 9.831}, "sites": [["Au", "4c", 0, 0.3168, 0.25], ["Rh", "4a", 0, 0, 0], ["Sn", "4c", 0, 0.6784, 0.25], ["Se", "4c", 0, 0.0442, 0.25], ["Se", "8f", 0, 0.3899, 0.0207]], "relaxed_in": "r²SCAN", "starting_structure": "a calculated one from the Open Quantum Materials Database"}, "values": {"sites": {"Au": {"Vzz_1e21_V_per_m2": -31.2, "asymmetry": 0.28, "Vzz_axis": "along c", "isotope": "197Au", "quadrupole_coupling_size_MHz": 413, "highest_NQR_line_MHz": 209}, "Rh": {"Vzz_1e21_V_per_m2": 4.88, "asymmetry": 0.17}, "Sn": {"Vzz_1e21_V_per_m2": -13.6, "asymmetry": 0.61}, "Se1": {"Vzz_1e21_V_per_m2": -11.7, "asymmetry": 0.78}, "Se2": {"Vzz_1e21_V_per_m2": 6.88, "asymmetry": 0.02}}}, "ground_state": {"method": "r²SCAN", "program": "dft", "energy_above_hull_meV_per_atom": 90, "magnetic_order": "none"}, "notes_on_the_results": {"notes": ["By Löwdin's projections in the DFT code, Au's d orbitals hold 9.68 electrons, and dxy + dx²−y² − (dxz + dyz)/2 − dz² is +0.06, with z along the axis of Vzz. These counts move charge from anions to cations, so they compare only between sites with like neighbours, and to about 0.03 electron. A positive imbalance makes Vzz more positive, but uneven p orbitals, which aren't counted, often outweigh it.", "The gradient at Au is less sure than the known error says. Those of linear gold(I) were 11 to 38% too small, and those of square-planar gold(III) up to 1.9 mm/s off, most of all where the measured one is near zero.", "At Rh, Sn, Se1 and Se2, a coarser mesh of k-points may change the gradient by up to a quarter, or by 0.04 × 10²¹ V/m² where it is small."]}, "run_times": {"this_property": ["r²SCAN single point with electric field gradients (12 atoms, 800 k-points): 4.0 min on 4 vCPUs (Intel Xeon).", "r²SCAN single point with electric field gradients on a coarser k-mesh as a check (12 atoms, 320 k-points): 41 s on 4 vCPUs (Intel Xeon).", "r²SCAN single point (12 atoms, 320 k-points): 17 s on 16 vCPUs (AMD EPYC).", "Together these used 23 vCPU-minutes."]}}